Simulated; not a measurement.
{"formula": "Sc4AgGa3", "space_group": "P4/mmm", "property": "electron–phonon coupling and superconductivity", "method": {"name": "Harmonic phonons and their coupling to the electrons by linear response in r²SCAN, without spin–orbit coupling, and then the isotropic Eliashberg equations, with an assumed μ* of 0.13, the conventional value (arXiv:cond-mat/9604124), which we take at the phonons' root mean square energy", "program": "dft", "known_error": "In our tests on 39 superconductors it gave 0.3 to 5.5 times the measured transition temperature, and typically 1.3 times, on 20 its λ was typically 1.5 times the value inferred from experiment, and a few metals that hardly superconduct, or don't, got transitions of up to 12 K."}, "notes": ["The mesh of phonons stands for a supercell 12 Å wide. The electrons' smearing of 0.4 eV, with which the phonons were calculated, can hide a weak charge-density wave. For the sums over the Fermi surface, the phonons and their coupling were interpolated onto a much denser mesh.", "With an eighth of the points on the mesh for the Fermi surface, λ comes out within 1%. The full mesh's density of states is within 3% of the converged one. The phonons' own mesh wasn't refined. At q = (0, 0, 0.5), q = (0.5, 0, 0.5) and q = (0.5, 0.5, 0.5) in the reciprocal axes of the cell that is given, where a distortion would double the primitive cell, the phonons are merely interpolated, so an instability there could be missed.", "A transition temperature of zero means that none was found down to 0.1 K."], "caution": "Some of these results are doubtful; see the notes after them.", "structure": {"cell": {"a": 4.735, "c": 6.786}, "sites": [["Sc", "4i", 0, 0.5, 0.2532], ["Ag", "1a", 0, 0, 0], ["Ga", "1b", 0, 0, 0.5], ["Ga", "1c", 0.5, 0.5, 0], ["Ga", "1d", 0.5, 0.5, 0.5]], "relaxed_in": "r²SCAN", "starting_structure": "a calculated one from the Alexandria database"}, "values": {"electron_phonon_coupling_lambda": 0.3, "lambda_by_the_element_that_moves": {"Sc": 0.11, "Ag": 0.11, "Ga": 0.09}, "three_lowest_branches_share_of_lambda_percent": 44, "most_strongly_coupled_share_of_the_zone_that_gives_half_of_lambda_percent": 39, "superconducting_temperature_K": 0.0, "superconducting_temperature_at_other_mu_star_K": {"0.10": 0, "0.16": 0}, "superconducting_temperature_anisotropic_K": 0.0, "sommerfeld_coefficient_with_phonon_enhancement_mJ_per_K2_per_mol_of_formula_units": 15, "states_of_both_spins_at_fermi_level_per_eV_per_atom": 0.62, "plasma_energy_eV": 2.9, "root_mean_square_fermi_speed_1e6_m_per_s": 0.32, "coupling_weighted_logarithmic_mean_phonon_energy_meV": 10, "coupling_weighted_root_mean_square_phonon_energy_meV": 17, "lambda_times_mean_square_phonon_energy_meV2": 85, "phonon_energy_below_which_half_of_lambda_lies_meV": 10, "highest_phonon_energy_meV": 34}, "ground_state": {"method": "r²SCAN", "program": "dft", "energy_above_hull_meV_per_atom": 28, "magnetic_order": "none"}, "notes_on_the_results": {"notes": ["The density of states is averaged over much less than 0.1 eV, and a mean over that range differs from it."]}, "run_times": {"this_property": ["r²SCAN single point, 2 runs (8 atoms): 6 s (64 k-points) and 27 s (576 k-points) on 4 vCPUs (Intel Xeon).", "r²SCAN relaxation (8 atoms, 256 k-points, 2 steps): 22 s on 4 vCPUs (Intel Xeon).", "r²SCAN DFPT electron–phonon coupling with its ground state, Boltzmann resistivity and Eliashberg equations (8 atoms, 216 k-points, 8-point q-mesh, 4,096-point fine k- and q-mesh): 34 min on 60 vCPUs (Intel Xeon).", "Together these used 34 vCPU-hours."]}}